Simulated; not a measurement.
{"formula": "CaBPO5", "space_group": "P3_121", "property": "band gap", "method": {"name": "HSE06, without phonons or spin–orbit coupling, but for the values that name the coupling", "program": "dft"}, "values": {"band_gap_eV": 7.38, "gap_type": "direct", "valence_top_at": "Γ", "conduction_bottom_at": "Γ", "least_direct_gap_eV": 7.38, "band_gap_with_spin_orbit_eV": 7.38}, "structure": {"cell": {"a": 6.623, "c": 6.723}, "sites": [["Ca", "3a", 0.3982, 0, "1/3"], ["B", "3a", 0.8977, 0, "1/3"], ["P", "3b", 0.4186, 0, "5/6"], ["O", "3b", 0.9521, 0, "5/6"], ["O", "6c", 0.1369, 0.6033, 0.3193], ["O", "6c", 0.158, 0.3503, 0.0402]], "relaxed_in": "r²SCAN", "starting_structure": "a calculated one from the Materials Project"}, "ground_state": {"method": "r²SCAN", "program": "dft", "energy_above_hull_meV_per_atom": 0, "band_gap_eV": 6.22, "magnetic_order": "none"}, "notes_on_the_results": {"notes": ["Spin–orbit coupling doesn't change the gap in r²SCAN on this structure, and so is taken not to change HSE06's."], "on_the_method": {"known_error": "In our tests on 19 crystals other than halides to which it gave over 6 eV, HSE06 missed the measured gap, mostly an edge of absorption, by 0.65 eV on average, and was usually too narrow."}}, "run_times": {"this_property": ["HSE06 single point (24 atoms, 3×3×3 k-mesh): 23 s on 16 vCPUs (AMD EPYC).", "r²SCAN+SOC single point with band energies (24 atoms, 48 k-points, with a search for the band edges): 2.1 min on 16 vCPUs (AMD EPYC).", "Together these used 39 vCPU-minutes.", "Of these, the runs added for a study of the band edges with spin–orbit coupling used 33 vCPU-minutes."]}}